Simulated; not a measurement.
{"formula": "KNiIrCl6", "space_group": "P312", "property": "magnetic ordering temperature, exchange couplings and magnons", "method": {"name": "r²SCAN+U+rVV10 (U = 2.4 eV on Ni) fit to collinear orders' energies, with a classical Monte Carlo", "program": "The DFT code and UppASD 6.0.2", "known_error": "On oxides and fluorides with a U it was mostly too low, and came within a quarter of the measured ordering temperature for 7 of 9 in our first test but only 1 of 11 in a second, where it gave 0.1 to 2 times the measured one, and it was far too high for a ferromagnetic iodide."}, "notes": ["These values belong to the calculated collinear order, which may well not be the real one, and another order would have others.", "The couplings are from the energies of collinear orders, with the relaxed crystal held. 14 runs were made, in cells of up to 36 atoms. The k-meshes have 12 to 32 points.", "The model leaves out anisotropy, which can hold a collinear order against a small gain.", "The Curie–Weiss temperature is much rougher than an ordering temperature, and can have the wrong sign where couplings compete.", "A coupling's neighbours are the number of such pairs that an atom of its first site has, on average.", "With the same couplings, quantum spins S would have mean-field and Curie–Weiss temperatures (S + 1)/S times as large as these classical ones.", "With a U the couplings and magnons may still be too strong. Classical spins order too low, which can hide that in the temperature.", "The values leave out spin–orbit coupling.", "The remaining notes are on the crystal's structure and ground state.", "In our tests on five chlorides and bromides, the gap in r²SCAN with a U was up to 1.5 eV too narrow.", "With spin–orbit coupling a gap in r²SCAN+U+rVV10 is usually too narrow, so it needn't be nearer the real one than the gap without.", "r²SCAN+U+rVV10 can choose the wrong magnetic order, or give one to a crystal that really has none."], "caution": "Some of these results are doubtful; see the notes after them.", "values": {"curie_temperature_K": null, "mean_field_temperature_K": null, "curie_weiss_temperature_K": 0.32, "model_keeps_the_order": false, "magnon_bandwidth_meV": null, "mean_spins_with_what_they_induce_μB": {"Ni": 2.0}, "chief_couplings": [{"pair": "Ni–Ni", "distance_Å": 6.14, "neighbours": 6, "J_meV": 0.02}, {"pair": "Ni–Ni", "distance_Å": 9.26, "neighbours": 6, "J_meV": -0.01}, {"pair": "Ni–Ni", "distance_Å": 9.26, "neighbours": 6, "J_meV": 0.0}]}, "structure": {"cell": {"a": 6.141, "c": 6.929}, "sites": [["K", "1a", 0, 0, 0], ["Ni", "1d", "1/3", "2/3", 0.5], ["Ir", "1f", "2/3", "1/3", 0.5], ["Cl", "6l", 0.3639, 0.0071, 0.3077]], "relaxed_in": "r²SCAN+U+rVV10 (U = 2.4 eV on Ni)", "starting_structure": "a calculated one from the Alexandria database"}, "ground_state": {"method": "r²SCAN+U+rVV10", "program": "dft", "energy_above_hull_meV_per_atom": 22, "magnetic_order": "ferromagnetic", "kind_of_order_is_decided_in_this_method": false}, "notes_on_the_results": {"notes": ["They are fitted to E = −Σ J e·e over pairs of unit vectors, so a positive J favours parallel spins. There are 4 couplings, out to 9.3 Å, which take in those of longer bonds. Of the couplings, 1 is too small to tell from none, and taken as none. The fit misses the energies by 0.00 meV per spin, where those energies span 0.13 meV per spin. One of the orders lies 0.06 meV per spin below the calculated order.", "All of one atom's couplings add up to: Ni +0.08 meV.", "Cooled in UppASD, the model ends in another collinear order, 0.06 meV per spin below this order. That gain is 57.2% of the cooled state's energy. In that state the Ni–Ni pairs at 9.26 Å that are parallel in this order have a mean cosine of −1.00.", "In a classical Monte Carlo (UppASD) the cooled state orders at 0.60 K, against 0.75 K in mean field. Since that state isn't the collinear order that was calculated, neither of its temperatures is given as a value.", "The remaining notes are on the crystal's structure and ground state.", "The magnetic order is undecided, since the lowest states are too close to rank with confidence.", "The gap depends on the order: in r²SCAN+U+rVV10 and on the same k-points, another state, with opposed spins and no net moment, has a gap that is 0.05 eV wider."]}, "run_times": {"this_property": ["r²SCAN+U+rVV10 single point, 2 runs (18 atoms, 32 k-points, spin-polarised): 45 to 51 s each on 4 vCPUs (Intel Xeon).", "r²SCAN+U+rVV10 single point, 12 runs (spin-polarised): from 12 s (36 atoms, 12 k-points) to 52 s (36 atoms, 15 k-points) on 16 vCPUs (Intel Xeon), summing to 5.4 min.", "UppASD, classical Heisenberg Monte Carlo temperature scan with the model's ground state (1 spin and 9 couplings per cell, supercells of some thousands of spins): 21 s on 16 vCPUs (AMD EPYC).", "Together these used 98 vCPU-minutes."]}}